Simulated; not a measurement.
{"formula": "MnP2O7", "space_group": "P2_1/c", "property": "electric field gradients and quadrupole couplings", "method": {"name": "r²SCAN+U (U = 1.7 eV on Mn)", "program": "dft", "known_error": "In our tests on 74 crystals, none a known magnet or with a U, 83 quadrupole couplings lay typically 10% from the measured ones, but small ones can be far off, and in four salts with nearly degenerate d orbitals Fe's Mössbauer splittings were mostly 1.6 to 3 times too large."}, "notes": ["The gradients are for atoms at rest. Vzz is the tensor's principal value of largest size. A coupling is the size of eQVzz/h, for the isotope's tabulated quadrupole moment Q (Stone, IAEA, INDC(NDS)-0833, 2021). A site's number counts its element's sites in the structure's order.", "The gradients are those of the magnetic state, whose order, uneven filling of the orbitals or slight distortion can give a site a gradient or an asymmetry that the structure's symmetry forbids. Where it makes a site's atoms differ, the largest is given. An NQR line leaves out the hyperfine field of that order, which would split it.", "The remaining notes are on the crystal's structure and ground state.", "In our tests on oxides, the gap in r²SCAN with a U missed measured ones by 0.5 eV on average, and was about as often too wide as too narrow.", "r²SCAN+U can choose the wrong magnetic order, or give one to a crystal that really has none."], "caution": "Some of these results are doubtful; see the notes after them.", "values": {"sites": {"Mn": {"Vzz_1e21_V_per_m2": 0.46, "asymmetry": 0.95, "Vzz_axis": "at 85° to its shortest bond (to O)", "isotope": "55Mn", "quadrupole_coupling_size_MHz": 3.7, "highest_NQR_line_MHz": 0.988}, "P1": {"Vzz_1e21_V_per_m2": 5.18, "asymmetry": 0.11}, "P2": {"Vzz_1e21_V_per_m2": 4.36, "asymmetry": 0.1}, "O1": {"Vzz_1e21_V_per_m2": 11.5, "asymmetry": 0.35, "isotope": "17O", "quadrupole_coupling_size_MHz": 7.13, "highest_NQR_line_MHz": 2.09}, "O2": {"Vzz_1e21_V_per_m2": 10.9, "asymmetry": 0.57, "isotope": "17O", "quadrupole_coupling_size_MHz": 6.76, "highest_NQR_line_MHz": 1.92}, "O3": {"Vzz_1e21_V_per_m2": 11.2, "asymmetry": 0.56, "isotope": "17O", "quadrupole_coupling_size_MHz": 6.91, "highest_NQR_line_MHz": 1.97}, "O4": {"Vzz_1e21_V_per_m2": 12.2, "asymmetry": 0.13, "isotope": "17O", "quadrupole_coupling_size_MHz": 7.55, "highest_NQR_line_MHz": 2.26}, "O5": {"Vzz_1e21_V_per_m2": 11.6, "asymmetry": 0.31, "isotope": "17O", "quadrupole_coupling_size_MHz": 7.17, "highest_NQR_line_MHz": 2.11}, "O6": {"Vzz_1e21_V_per_m2": 13.5, "asymmetry": 0.35, "isotope": "17O", "quadrupole_coupling_size_MHz": 8.33, "highest_NQR_line_MHz": 2.44}, "O7": {"Vzz_1e21_V_per_m2": 11.2, "asymmetry": 0.55, "isotope": "17O", "quadrupole_coupling_size_MHz": 6.96, "highest_NQR_line_MHz": 1.98}}}, "structure": {"cell": {"a": 7.067, "b": 7.854, "c": 9.103, "beta": 110.17}, "sites": [["Mn", "4e", 0.231, 0.0044, 0.2534], ["P", "4e", 0.1743, 0.6983, 0.4459], ["P", "4e", 0.4222, 0.2395, 0.5552], ["O", "4e", 0.0378, 0.5772, 0.3274], ["O", "4e", 0.1488, 0.6139, 0.9006], ["O", "4e", 0.1692, 0.682, 0.6113], ["O", "4e", 0.2892, 0.1414, 0.1062], ["O", "4e", 0.3041, 0.1918, 0.3871], ["O", "4e", 0.3922, 0.646, 0.4456], ["O", "4e", 0.4962, 0.5862, 0.8384]], "relaxed_in": "r²SCAN+U (U = 1.7 eV on Mn)", "starting_structure": "a calculated one from the Materials Project"}, "ground_state": {"method": "r²SCAN+U", "program": "dft", "energy_above_hull_meV_per_atom": 14, "magnetic_order": "antiferromagnetic"}, "notes_on_the_results": {"notes": ["By Löwdin's projections, Mn's d orbitals hold 4.86 electrons, and dxy + dx²−y² − (dxz + dyz)/2 − dz² is +0.01, with z along the axis of Vzz. These counts move charge from anions to cations, so they compare only between sites with like neighbours, and to about 0.03 electron. A positive imbalance makes Vzz more positive, but uneven p orbitals, which aren't counted, often outweigh it.", "Where the asymmetry is near 1, Vzz's sign and axis say little.", "The remaining notes are on the crystal's structure and ground state.", "The crystal lies 14 meV per atom above another structure of this formula, one from the Materials Project in space group P-1.", "In rougher runs, whose k-points may differ, another magnetic order lies only 0.3 meV per Mn below the one that is given, and has a gap in r²SCAN+U that is about 0.5 eV narrower."]}, "run_times": {"this_property": ["r²SCAN+U single point with electric field gradients (40 atoms, 96 k-points, spin-polarised): 2.0 min on 16 vCPUs (Intel Xeon).", "r²SCAN+U single point (40 atoms, 96 k-points, spin-polarised): 3.8 min on 16 vCPUs (Intel Xeon).", "Together these used 94 vCPU-minutes."]}}